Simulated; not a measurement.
{"formula": "Ca2C", "space_group": "P4/mmm", "property": "Bader charges", "method": {"name": "r²SCAN, with Bader's analysis of the density", "program": "our DFT code", "known_error": "In our tests on over 100 crystals, our DFT code's and VASP's mean charges of an element differed by 0.01 e in the median, and by about 0.3 e at most, in perchlorates, where our DFT code's match a calculation with all the electrons."}, "notes": ["A Bader charge is not an oxidation state: in a salt it's usually smaller, and in an alloy it also counts how the atoms share the space.", "Our own script averages the atoms' charges, and gives any maximum of the density on a bond between two like atoms of a non-metal or metalloid to those atoms.", "Electrons between the atoms, as in an electride, count as an atom's unless the density has a maximum there."], "caution": "Some of these results are doubtful; see the notes after them.", "values": {"mean_charges_e": {"Ca": null, "C": -1.11}, "mean_basin_volumes_Å3": {"Ca": 25.6, "C": 20.5}, "electrons_outside_the_atoms_per_formula_unit": null}, "structure": {"cell": {"a": 3.743, "c": 12.15}, "sites": [["Ca", "1a", 0, 0, 0], ["Ca", "1b", 0, 0, 0.5], ["Ca", "2h", 0.5, 0.5, 0.2458], ["C", "2h", 0.5, 0.5, 0.447]], "relaxed_in": "r²SCAN", "starting_structure": "a calculated one from the Open Quantum Materials Database"}, "ground_state": {"method": "r²SCAN", "program": "our DFT code", "energy_above_hull_meV_per_atom": 87, "magnetic_order": "none"}, "notes_on_the_results": {"notes": ["The density has maxima away from the nuclei, whose 0.69 electrons per formula unit belong to no atom.", "Some are so faint that a small change of the density could remove them. Ca has +0.90 e with them and about +0.56 without, so its charge is not settled.", "The basins leave out 16% of the cell, where the density is under 0.001 electrons per bohr³ or belongs to no atom."]}, "run_times": {"this_property": ["Our DFT code, r²SCAN single point with Bader charges (6 atoms, 512 k-points): 9 s on 4 vCPUs (AMD EPYC)."]}}